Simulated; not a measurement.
{"formula": "Rb2VTe2S", "space_group": "P-1", "property": "orbital make-up of the electronic states", "method": {"name": "r²SCAN+rVV10, with Löwdin's projections of the states", "program": "our DFT code", "known_error": "In our tests on 61 crystals, our DFT code and VASP agreed within 0.05 eV on a centre and 1 point on a share nine times in ten, but another choice of orbitals often changes a share by 10 to 60% of itself, and typically moves a centre by 0.1 eV, or by 0.3 for an early metal's d and 0.7 for a metal's p."}, "notes": ["Our DFT code projects the states on free atoms' orbitals, made orthogonal by Löwdin's method, and our own script averages over energy, so counts and shares are approximate.", "A shell's centre is the mean energy of the middle 80% of its filled states, over all its element's atoms, and its marks are the means around their 10% and 90% points. Its count includes its share of the bonds, so a formally empty shell has one too.", "Energies are from the valence-band top, and states are counted down to −17 eV. A shell may have gaps between its marks, so its centre is a mean and needn't be a level. Weight in a distant band can pull a mark far out, and the centre too.", "The shares of the highest filled and the lowest empty state are means over any states that are degenerate with them. Those within 0.3 eV can differ, since a flatter band nearby can outweigh that state.", "The rest of the states lies in shells that aren't named, such as most elements' outer s, or in no orbital, as between the atoms. Most metals' empty p shells aren't projected on, so their neighbours' counts and shares take in part of that weight.", "These states are calculated without spin–orbit coupling, which would split Rb 4p and Te 5p.", "The remaining notes are on the crystal's structure and ground state.", "Without spin–orbit coupling, a narrow gap in r²SCAN+rVV10 of a compound of Sb, Te, Hg or Tl can be too wide as well as too narrow."], "structure": {"cell": {"a": 7.319, "b": 7.844, "c": 8.868, "alpha": 76.21, "beta": 68.84, "gamma": 69.28}, "sites": [["Rb", "2i", 0.0817, 0.1719, 0.1706], ["Rb", "2i", 0.3414, 0.5809, 0.3172], ["V", "2i", 0.3914, 0.0415, 0.6527], ["Te", "2i", 0.1604, 0.3522, 0.7294], ["Te", "2i", 0.3949, 0.8131, 0.9019], ["S", "2i", 0.2925, 0.9459, 0.4863]], "relaxed_in": "r²SCAN+rVV10", "starting_structure": "a calculated one from the Open Quantum Materials Database"}, "values": {"filled_shells": {"Rb 4p": {"electrons_per_atom": 6.0, "centre_eV": -11.08, "lower_mark_eV": -11.3, "upper_mark_eV": -10.8}, "V 3d": {"electrons_per_atom": 3.8, "centre_eV": -1.95, "lower_mark_eV": -4.6, "upper_mark_eV": -0.1}, "Te 5s": {"electrons_per_atom": 1.8, "centre_eV": -10.06, "lower_mark_eV": -10.9, "upper_mark_eV": -9.8}, "Te 5p": {"electrons_per_atom": 4.8, "centre_eV": -1.54, "lower_mark_eV": -2.5, "upper_mark_eV": -0.6}, "S 3p": {"electrons_per_atom": 4.7, "centre_eV": -3.29, "lower_mark_eV": -4.0, "upper_mark_eV": -1.8}}, "shares_within_0.3_eV_of_the_valence_band_top_percent": {"V 3d": 80, "Te 5p": 8, "S 3p": 5, "the rest": 6}, "shares_within_0.3_eV_of_the_conduction_band_bottom_percent": {"V 3d": 73, "Te 5p": 22, "the rest": 4}, "shares_of_the_highest_filled_state_percent": {"V 3d": 78, "Te 5p": 10, "S 3p": 6, "the rest": 6}, "shares_of_the_lowest_empty_state_percent": {"V 3d": 75, "Te 5p": 20, "the rest": 5}}, "ground_state": {"method": "r²SCAN+rVV10", "program": "our DFT code", "energy_above_hull_meV_per_atom": 68, "magnetic_order": "none"}, "notes_on_the_results": {"notes": ["The highest energy at which Rb 4p holds most of the states is −10.94 eV, and the next band begins 0.65 eV above that."]}, "run_times": {"this_property": ["Our DFT code, r²SCAN+rVV10 single point with density of states (12 atoms, 80 k-points, 504-point k-mesh for the density of states): 88 s on 16 vCPUs (Intel Xeon)."]}}